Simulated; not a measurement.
{"formula": "ZnFeO(PO4)", "space_group": "Cc", "property": "altermagnetism and spin splitting", "method": {"name": "r²SCAN+U (U = 2.5 eV on Fe)", "program": "dft", "known_error": "Its classing of a given order agreed with a second analysis for all 137 antiferromagnets in our tests, so it is as sure as the calculated order and structure."}, "notes": ["The remaining notes are on the crystal's structure and ground state.", "In our tests on oxides, the gap in r²SCAN with a U missed measured ones by 0.5 eV on average, and was about as often too wide as too narrow.", "r²SCAN+U can choose the wrong magnetic order, or give one to a crystal that really has none."], "structure": {"cell": {"a": 7.364, "b": 8.032, "c": 7.07, "beta": 117.69}, "sites": [["Zn", "4a", 0, 0.188, 0], ["Fe", "4a", 0.002, 0.495, 0.2713], ["P", "4a", 0.0026, 0.1402, 0.5211], ["O", "4a", 0.0026, 0.4178, 0.02], ["O", "4a", 0.0229, 0.2494, 0.355], ["O", "4a", 0.1828, 0.0135, 0.6232], ["O", "4a", 0.3208, 0.4847, 0.9152], ["O", "4a", 0.4831, 0.2532, 0.1913]], "relaxed_in": "r²SCAN+U (U = 2.5 eV on Fe)", "starting_structure": "a calculated one from the Materials Project"}, "values": {"is_altermagnet": false, "largest_spin_moment_within_a_sphere_μB": 3.92, "best_other_order_less_best_altermagnet_meV_per_magnetic_atom": -1.7}, "ground_state": {"method": "r²SCAN+U", "program": "dft", "energy_above_hull_meV_per_atom": 38, "magnetic_order": "antiferromagnetic"}, "notes_on_the_results": {"notes": ["In the calculated order, spins are opposed in all of the Fe–Fe pairs at 3.54 Å. The real crystal's pattern can be another.", "It isn't an altermagnet, since a translation takes one spin's atoms to the other's, which makes the two spins' bands the same at every k-point. Of the orders that were searched, the best altermagnet lies 1.7 meV per Fe higher. That compares the best order of each sort on the structure and k-points of the search's rougher runs, and so leaves out what each gains by relaxing. The two oppose about the same shares of the near pairs of spins, so a list of orders by those shares may show them as one.", "The remaining notes are on the crystal's structure and ground state.", "The crystal's relaxation began in space group P1 with 16 atoms in the primitive cell, and ended within 0.03 Å of the higher symmetry of space group Cc."]}}